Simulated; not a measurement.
{"formula": "Rb3NpSb2Te6", "space_group": "C2/m", "property": "Mössbauer parameters", "of": {"nucleus": "121Sb"}, "method": {"name": "r²SCAN+rVV10", "program": "dft", "known_error": "In our tests its isomer shifts missed 16 measured ones by 0.5 mm/s on average, and its quadrupole couplings missed 83 measured ones of various elements, three of them Sb's, by 10% in the median."}, "notes": ["The parameters are for atoms at rest. Velocities are for the γ ray of 37.13 keV. The coupling is eQVzz, for the ground level's tabulated quadrupole moment Q of −543 mb (Stone, IAEA, INDC(NDS)-0833, 2021).", "The hyperfine field rests on the calculated magnetic order, leaves out its orbital and dipolar parts, and isn't given as a value. At Sb in Pd₂MnSb it was 15% too large (Phys. Rev. C 13, OSTI 7362589).", "The isomer shift is against InSb, from the density at the nucleus by a straight line that is fitted to the measured shifts of 16 sites. In our tests that line put InSb itself at +0.47 mm/s, and not at zero. How well it ranks similar crystals hasn't been tested.", "Spin–orbit coupling is left out, which can move the gradients at and beside Np, Sb and Te. In our tests it moved some heavy elements' by next to nothing, and Bi's in Bi₂Se₃ by over half.", "The gradients are those of the magnetic state, whose order, uneven filling of the orbitals or slight distortion can give a site a gradient or an asymmetry that the structure's symmetry forbids.", "The remaining notes are on the crystal's structure and ground state.", "A partly filled 5f shell has several states in r²SCAN, and a calculation can end in one that is up to 0.1 eV per atom above the lowest, with another gap and another ranking of the magnetic orders.", "The ground state's moments on neptunium are the spins alone, without the orbital moments that spin–orbit coupling brings. The real moments on neptunium, and their order, may be quite different, or they may vanish.", "With moments on an open 5f shell, the gap in r²SCAN+rVV10 was typically one to two thirds of HSE06's in our tests, both without spin–orbit coupling, which may narrow them.", "With spin–orbit coupling a gap in r²SCAN+rVV10 is usually too narrow, so it needn't be nearer the real one than the gap without.", "r²SCAN+rVV10 can choose the wrong magnetic order, or give one to a crystal that really has none."], "caution": "The crystal's structure or ground state is in some doubt; see the notes after the results.", "values": {"sites": {"Sb": {"isomer_shift_mm_per_s": -7.24, "quadrupole_coupling_mm_per_s": 1.01, "Vzz_1e21_V_per_m2": -2.3, "asymmetry": 0.01, "Vzz_axis": "at 56° to its shortest bond (to Te)", "contact_hyperfine_field_T": null}}}, "structure": {"cell": {"a": 7.848, "b": 13.593, "c": 8.854, "beta": 107.21}, "sites": [["Rb", "2a", 0, 0, 0], ["Rb", "4g", 0, 0.3356, 0], ["Np", "2d", 0, 0.5, 0.5], ["Sb", "4h", 0, 0.167, 0.5], ["Te", "4i", 0.2266, 0, 0.7013], ["Te", "8j", 0.2378, 0.3298, 0.7023]], "relaxed_in": "r²SCAN+rVV10", "starting_structure": "a calculated one from the Alexandria database"}, "ground_state": {"method": "r²SCAN+rVV10", "program": "dft", "energy_above_hull_meV_per_atom": 6, "magnetic_order": "antiferromagnetic"}, "notes_on_the_results": {"notes": ["At Sb the calculation gives a contact hyperfine field of size 1.9 T.", "By Löwdin's projections, Sb's valence shell holds 1.96 s and 2.58 p electrons, of which the p orbital along the axis of Vzz holds 0.88 electrons, and the two across it 0.85 each on average. These counts move charge from anions to cations, so they compare only between sites with like neighbours, and to about 0.03 electron. In our tests an imbalance of under 0.2 electron followed the gradient poorly. In a few test crystals an s electron was worth about −19 mm/s of shift, and a p electron +1.", "The remaining notes are on the crystal's structure and ground state.", "The spins lie 7.8 Å or more apart and hardly couple, so they would be paramagnetic at all but the lowest temperatures.", "The ground state's band edges weren't searched for again with spin–orbit coupling, so its gap with that may be too wide."]}, "run_times": {"this_property": ["r²SCAN+rVV10 single point with electric field gradients (24 atoms, 48 k-points, spin-polarised): 2.1 min on 16 vCPUs (Intel Xeon).", "r²SCAN+rVV10 single point (24 atoms, 48 k-points, spin-polarised): 4.2 min on 16 vCPUs (Intel Xeon).", "Together these used 1.7 vCPU-hours."]}}